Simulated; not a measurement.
{"formula": "ZrInBi2", "space_group": "P4/mmm", "property": "optical response and colour of a metal", "method": {"name": "r²SCAN+rVV10", "program": "dft", "known_error": "In our tests on 21 metals, its reflectance near 633 nm missed the measured one by 4 percentage points in the median, but by 19 to 28 in copper, TiN and AuAl₂, and in an earlier test by 38 in VN."}, "notes": ["The spectrum is that of independent particles, without local fields or spin–orbit coupling. The free electrons' damping isn't calculated, but taken as 0.1 eV. The transitions between bands are smeared by 0.1 eV, and their lifetimes, which would smooth peaks and dips, are left out.", "A reflectance is a flat surface's at normal incidence, and the colour is that of its mirror reflection in daylight. They and ε are means over polarisations. The film is free-standing and has that mean ε, and the sunlight is AM1.5G. The sphere is far smaller than the wavelength, and a value for a range is a mean over photon energy. The dip is the lowest clear local minimum from 390 to 750 nm, and its place is only rough.", "The lowest plasmon is taken as the first energy at which ε₁ rises through zero with an ε₂ under 2, or under 5 if that zero is sharp. The strongest peak of energy loss can lie far higher. Over 8 eV ε₁ often grazes zero, so the plasmon can be many eV wide, and another zero could have counted. Its energy hasn't been tested against measurement."], "structure": {"cell": {"a": 3.997, "c": 6.525}, "sites": [["Zr", "1a", 0, 0, 0], ["In", "1b", 0, 0, 0.5], ["Bi", "2h", 0.5, 0.5, 0.2346]], "relaxed_in": "r²SCAN+rVV10", "starting_structure": "a calculated one from the Alexandria database"}, "values": {"unscreened_plasma_energy_of_free_electrons_eV": 6.12, "least_unscreened_plasma_energy_over_polarisations_eV": 5.32, "polarisation_of_plasmon_and_onset": "along c", "lowest_plasmon_eV": 14.51, "interband_onset_eV": null, "reflectance_percent": {"450 nm": 50, "550 nm": 58, "633 nm": 64, "650 nm": 64}, "permittivity_at_633_nm": {"ε1": -8.8, "ε2": 21}, "dip_in_reflectance": {"wavelength_nm": 410, "reflectance_percent": 48}, "interband_ε2": {"0.5 eV": 40, "0.75 eV": 57, "1 eV": 42, "1.25 eV": 36, "1.5 eV": 26, "2 eV": 20, "3 eV": 15, "5 eV": 9.6}, "plasmonic_quality_−ε1/ε2_at_633_nm": 0.42, "colour_CIELAB": {"L*": 81, "a*": 2, "b*": 9, "C*": 9}, "sunlight_absorbed_by_an_opaque_piece_percent": 35, "daylight_through_a_10_nm_film_percent": 25, "width_of_hyperbolic_range_eV": 0.0, "absorption_of_a_small_sphere_in_water_um2_per_um3": {"400 to 700 nm": 16, "700 to 1350 nm": 3.9}, "mean_interband_ε2_from_800_to_2500_nm": 41}, "ground_state": {"method": "r²SCAN+rVV10", "program": "dft", "energy_above_hull_meV_per_atom": 97, "magnetic_order": "none"}, "notes_on_the_results": {"notes": ["The free electrons' plasma energy is 6.12 eV (5.3 across c and 7.5 along c). The plasmon is given for light polarised along c, where the crystal conducts best. With the transitions between bands, the lowest plasmon lies at 14.51 eV, where that polarisation's ε₁ rises through zero and ε₂, with the free electrons' part, is 0.34.", "Up to 8 eV, the mean ε₂ of the transitions between bands has local peaks of 57 at 0.8 eV and 21 at 3.7 eV. For light polarised along c, the ε₂ of the transitions between bands is already over 1 at 0.3 eV, the lowest energy that is looked at, so no onset is given. A clear window, in which it stays under 1 just above the plasmon, is looked for only where the plasmon lies under 5 eV.", "At 633 nm, depending on the polarisation, it reflects 63% across c and 65% along c, a contrast of 3 points by the unrounded values.", "The absorption of a small sphere of it in water has no strong, clear peak between 0.5 and 5 eV, but rises to 47 μm² per μm³ by 5 eV. The sphere's plasmon needs ε₁ near −3.5 and a small ε₂.", "From 2.80 eV to 3.67 eV, ε₁ is negative for one polarisation and positive for another. But to count as hyperbolic it has to be larger in size than ε₂ in both, and no such range is 0.05 eV wide. Within that stretch it comes nearest at 3.47 eV, where ε is 4.5 + 18i across c and −4.4 + 18i along c."]}, "run_times": {"this_property": ["r²SCAN+rVV10 single point with independent-particle optics (4 atoms, 576 k-points, 64 bands, k·p interpolation between the k-points): 42 s on 4 vCPUs (AMD EPYC)."]}}